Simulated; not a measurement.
{"formula": "La2Pt4AgAl3", "space_group": "P-4m2", "property": "plasma frequency and Fermi velocity", "method": {"name": "r²SCAN", "program": "The DFT code and BoltzTraP2 26.3.1", "known_error": "In our tests on 28 metals, its plasma frequencies missed the measured ones by 13% in the median and were mostly too high, most of all in the magnets Fe and FeSn, at 1.7 and 2.6 times the measured."}, "notes": ["BoltzTraP2 interpolated the bands from 654 irreducible k-points. The sums over the Fermi surface are at 300 K, without spin–orbit coupling. The plasma frequency is Drude's, unscreened. All electrons are taken to have one mean free path λ, which isn't calculated. Correlations that make electrons heavier are left out."], "values": {"plasma_frequency_eV": 4.04, "rms_fermi_velocity_1e5_m_per_s": 4.52, "resistivity_times_mean_free_path_1e-16_ohm_m2": 14.9, "lowest_plasma_frequency_eV": 2.88, "highest_plasma_frequency_eV": 4.51, "resistivity_times_mean_free_path_along_best_axis_1e-16_ohm_m2": 11.6, "resistivity_times_mean_free_path_along_worst_axis_1e-16_ohm_m2": 34.7}, "structure": {"cell": {"a": 4.229, "c": 11.072}, "sites": [["La", "2g", 0, 0.5, 0.2522], ["Pt", "1a", 0, 0, 0], ["Pt", "1b", 0.5, 0.5, 0], ["Pt", "2g", 0, 0.5, 0.654], ["Ag", "1c", 0.5, 0.5, 0.5], ["Al", "1d", 0, 0, 0.5], ["Al", "2g", 0, 0.5, 0.8793]], "relaxed_in": "r²SCAN", "starting_structure": "a calculated one from the Alexandria database"}, "ground_state": {"method": "r²SCAN", "program": "dft", "energy_above_hull_meV_per_atom": 60, "magnetic_order": "none"}, "notes_on_the_results": {"notes": ["The plasma frequency is 4.51 eV in the ab plane and 2.88 along c, with a root mean square of 4.04. On their own k-mesh, these sums have 0.60 states per eV and atom at the Fermi level.", "The resistivity times λ is 11.6 × 10⁻¹⁶ Ω m² in the ab plane and 34.7 along c, with a harmonic mean of 14.9."]}, "run_times": {"this_property": ["r²SCAN single point with band energies (10 atoms, 256 k-points, bands at 50 k-points): 32 s on 4 vCPUs (Intel Xeon).", "r²SCAN single point with band energies, 6 runs (10 atoms, 256 k-points): from 14 s (bands at 270 k-points) to 32 s (bands at 654 k-points) on 16 vCPUs (AMD EPYC), summing to 2.1 min.", "BoltzTraP2, band interpolation and Boltzmann transport, 4 runs (10 atoms, 9 bands): from 4 s (270 irreducible k-points) to 7 s (654 irreducible k-points) on 4 vCPUs (AMD EPYC), summing to 21 s.", "Together these used 37 vCPU-minutes."]}}